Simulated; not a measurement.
{"formula": "K5AuO2", "space_group": "Cmcm", "property": "Bader charges", "method": {"name": "r²SCAN+rVV10, with Bader's analysis of the density", "program": "our DFT code", "known_error": "In our tests on over 100 crystals, our DFT code's and VASP's mean charges of an element differed by 0.01 e in the median, and by about 0.3 e at most, in perchlorates, where our DFT code's match a calculation with all the electrons."}, "notes": ["A Bader charge is not an oxidation state: in a salt it's usually smaller, and in an alloy it also counts how the atoms share the space.", "Our own script averages the atoms' charges, and gives any maximum of the density on a bond between two like atoms of a non-metal or metalloid to those atoms.", "The values leave out spin–orbit coupling."], "caution": "The crystal's structure or ground state is in some doubt; see the notes after the results.", "values": {"mean_charges_e": {"K": 0.76, "Au": -0.87, "O": -1.47}, "mean_basin_volumes_Å3": {"K": 23.4, "Au": 52.4, "O": 23.0}}, "structure": {"cell": {"a": 5.336, "b": 12.463, "c": 13.362}, "sites": [["K", "4c", 0, 0.1952, 0.25], ["K", "8f", 0, 0.0493, 0.6098], ["K", "8f", 0, 0.331, 0.5312], ["Au", "4c", 0, 0.4765, 0.25], ["O", "8f", 0, 0.1456, 0.0598]], "relaxed_in": "r²SCAN+rVV10", "starting_structure": "a calculated one from the Alexandria database"}, "ground_state": {"method": "r²SCAN+rVV10", "program": "our DFT code", "energy_above_hull_meV_per_atom": 85, "magnetic_order": "none"}, "notes_on_the_results": {"notes": ["The basins leave out 3% of the cell, where the density is under 0.001 electrons per bohr³.", "The remaining notes are on the crystal's structure and ground state.", "In our tests on compounds of Rh, Ir, Pd, Pt or Au with oxygen or a halogen, so narrow a gap in r²SCAN+rVV10 was typically 45 to 65% narrower than HSE06's, which may itself be too wide."]}, "run_times": {"this_property": ["Our DFT code, r²SCAN+rVV10 single point with Bader charges (16 atoms, 80 k-points): 41 s on 4 vCPUs (Intel Xeon)."]}}